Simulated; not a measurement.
{"formula": "CsCr5Se8", "space_group": "C2/m", "property": "lattice thermal conductivity", "of": {"temperature_K": 600}, "method": {"name": "the phonons' Boltzmann equation with three-phonon, four-phonon and isotope scattering but none by spins, and wave-like tunnelling between branches, on forces from r²SCAN", "program": "The DFT code, phono3py 4.13 and FourPhonon 1.3, with our own scripts for the force constants", "known_error": "In our test of r²SCAN near 300 K on 44 crystals that are bonded in three dimensions, it lay typically 13% above single crystals' measured values and 50% above polycrystals', and one in ten was off by a factor of 2. None of those was a metal or a magnet, or held hydrogen."}, "notes": ["The crystal is taken as perfectly ordered, and any mixing of its elements on one kind of site, as in a solid solution, would usually lower the conductivity, and greatly if their masses differ widely.", "The conductivity is a mean over directions, for the perfect lattice as it is at 0 K, whether or not that survives to this temperature.", "The forces are those of the ferromagnetic state that was calculated, at 0 K. Heat that the spins carry is left out, and so is their scattering of phonons. That scattering would lower the lattice's part, above all where the spins are disordered. In our test at 300 K, MnF₂, MnO and MnTe, and NiO and Fe₂O₃ with a U, came out at 0.7 to 1.4 times their measured conductivities, but Cr₂O₃ at 3.4 times.", "The strongest bonds set the cubic forces' share, which says little of a loosely held atom.", "The carriers' medians are weighted by the heat that each mode carries, and that of the free path needn't be the product of the other two. These medians follow whichever modes still carry the heat, so more scattering can raise them.", "The carriers' speed along a direction is only its part that way, and the figures that name no direction are of the mean.", "Branches are counted from the lowest at each wavevector.", "The phonons' mesh has 630 wavevectors, and a listed mode's share of the heat is that of all its equivalent wavevectors together. The modes nearest Γ also stand for the longer waves that the mesh misses, so their shares, and those of the lowest frequencies, depend on the mesh. The four-phonon rates are sampled at random, so the lifetime and share of a mode that is scattered mostly that way can be far off.", "Tunnelling between branches is in the conductivity, and is left out of the shares of the heat and of the medians.", "An element's sites are numbered in the order in which the structure lists them.", "The heat capacity and the diffusivity too are the vibrations' alone.", "Wavevectors q are in the reciprocal axes of the conventional cell.", "The remaining notes are on the crystal's structure and ground state.", "r²SCAN can choose the wrong magnetic order, or give one to a crystal that really has none."], "caution": "Some of these results are doubtful; see the notes after them.", "structure": {"cell": {"a": 19.04, "b": 3.693, "c": 9.236, "beta": 104.82}, "sites": [["Cs", "2a", 0, 0, 0], ["Cr", "2d", 0, 0.5, 0.5], ["Cr", "4i", 0.1596, 0, 0.4812], ["Cr", "4i", 0.2049, 0, 0.8342], ["Se", "4i", 0.0758, 0, 0.6515], ["Se", "4i", 0.2608, 0, 0.3422], ["Se", "4i", 0.3279, 0, 0.0123], ["Se", "4i", 0.4122, 0, 0.6656]], "relaxed_in": "r²SCAN", "starting_structure": "a calculated one from the Materials Project"}, "values": {"conductivity_W_per_m_K": 1.7, "conductivity_by_axis_W_per_m_K": {"a": 1.3, "b": 2.8, "c": 1.0}, "principal_conductivities_W_per_m_K": [1.0, 1.4, 2.8], "isotopically_pure_conductivity_W_per_m_K": 1.7, "conductivity_in_100_nm_grains_W_per_m_K": 1.4, "conductivity_by_axis_within_one_100_nm_grain_W_per_m_K": {"a": 1.0, "b": 2.5, "c": 0.79}, "frequency_below_which_heat_is_carried_in_100_nm_grains_cm-1": {"50%": 67, "90%": 128}, "percent_of_heat_by_the_lowest_three_branches_in_100_nm_grains": 43, "lattice_thermal_diffusivity_mm2_per_s": 0.95, "isochoric_heat_capacity_MJ_per_m3_K": 1.82, "heat_carriers": {"median_free_path_nm": 10, "median_speed_km_per_s": 2.0, "median_lifetime_ps": 5.0, "percent_of_heat_capacity_that_carries_half_the_heat": 1.8}, "heat_carriers_along_the_best_direction": {"median_speed_km_per_s": 1.6, "median_lifetime_ps": 4.0, "percent_of_heat_capacity_that_carries_half_the_heat": 2.7}, "heat_carriers_along_the_worst_direction": {"median_speed_km_per_s": 1.4, "median_lifetime_ps": 10, "percent_of_heat_capacity_that_carries_half_the_heat": 0.25}, "frequency_below_which_heat_is_carried_cm-1": {"50%": 56, "90%": 120}, "percent_of_heat_by_frequency_cm-1": {"0 to 20": 8, "20 to 40": 32, "40 to 60": 12, "60 to 80": 16, "80 to 100": 15, "100 to 120": 7, "120 to 140": 3, "140 to 160": 2, "over 160": 5}, "percent_of_heat_by_branch": {"1": 16, "2": 17, "3": 19, "4": 7, "5": 6, "6": 7, "7 to 42": 29}, "modes_that_carry_the_most_heat": [{"branch": 3, "at": "q = (0, 0, 1/7)", "equivalent_wavevectors": 2, "frequency_cm-1": 22, "speed_km_per_s": 4.2, "lifetime_ps": 33, "percent_of_heat": 2.5}, {"branch": 3, "at": "q = (0, 1/15, 0)", "equivalent_wavevectors": 2, "frequency_cm-1": 28, "speed_km_per_s": 4.5, "lifetime_ps": 21, "percent_of_heat": 2.3}, {"branch": 3, "at": "q = (1/3, 0, 0)", "equivalent_wavevectors": 2, "frequency_cm-1": 25, "speed_km_per_s": 4.0, "lifetime_ps": 25, "percent_of_heat": 2.1}, {"branch": 2, "at": "q = (0, 1/15, 1/7)", "equivalent_wavevectors": 4, "frequency_cm-1": 21, "speed_km_per_s": 2.5, "lifetime_ps": 31, "percent_of_heat": 1.7}, {"branch": 3, "at": "q = (1/3, 0, −1/7)", "equivalent_wavevectors": 2, "frequency_cm-1": 26, "speed_km_per_s": 3.8, "lifetime_ps": 22, "percent_of_heat": 1.6}, {"branch": 2, "at": "q = (1/3, 1/15, 0)", "equivalent_wavevectors": 4, "frequency_cm-1": 22, "speed_km_per_s": 2.5, "lifetime_ps": 23, "percent_of_heat": 1.3}, {"branch": 1, "at": "q = (0, 1/15, 1/7)", "equivalent_wavevectors": 4, "frequency_cm-1": 18, "speed_km_per_s": 2.2, "lifetime_ps": 28, "percent_of_heat": 1.2}, {"branch": 3, "at": "q = (1/3, 1/15, 0)", "equivalent_wavevectors": 4, "frequency_cm-1": 37, "speed_km_per_s": 4.0, "lifetime_ps": 8.5, "percent_of_heat": 1.2}], "heat_capacity_weighted_anharmonic_linewidth_percent_of_frequency": 2.7, "cubic_forces_at_classical_thermal_displacements_percent_of_harmonic": 24, "four_phonon_percent_of_heat_carrying_phonons_scattering": 15, "tunnelling_percent_of_conductivity": 11}, "ground_state": {"method": "r²SCAN", "program": "dft", "energy_above_hull_meV_per_atom": 0, "magnetic_order": "ferromagnetic", "kind_of_order_is_decided_in_this_method": false}, "notes_on_the_results": {"notes": ["The force constants were fitted to the forces in 100 randomly displaced supercells, without the long-range forces of Born charges, which couldn't be calculated.", "The direction of the lowest principal value lies 12° from c.", "The conductivity would be 19% higher without four-phonon scattering, and unchanged in the relaxation-time approximation.", "Our own correction for the longest sound waves, which phono3py's mesh samples poorly, gives 9% of the conductivity.", "The grains' walls are taken to scatter every phonon. The conductivity in grains includes 0.20 W/(m K) of tunnelling, which was calculated again with the walls' scattering added to the modes' widths. The values by axis within one grain include tunnelling.", "Tunnelling isn't calculated again for the mean values without four-phonon scattering and with one isotope of each element, but is held at 0.20 W/(m K).", "By the fitted force constants, the lowest optical mode at Γ is 48 cm⁻¹, moving the atoms mostly along a, with 74% of its kinetic energy on Cs and 19% on Se (11% on Se4); and the lowest mode of the waves that double the cell, at q = (0, 0, 1/2), is 28 cm⁻¹, moving the atoms mostly along a, with 72% of its kinetic energy on Se (28% on Se4 and 20% on Se2) and 28% on Cr (15% on Cr2). Under 40 cm⁻¹ the fit can be off by tens of cm⁻¹, and can hide a weak instability. A mode can be low because its atoms are heavy, so these shares needn't show which atom is held most loosely.", "A separate calculation of its harmonic spectrum, by frozen waves, found no imaginary mode at its own wavevectors.", "The remaining notes are on the crystal's structure and ground state.", "The magnetic order is undecided, since the lowest states are too close to rank with confidence.", "The gap depends on the order: in r²SCAN and on the same k-points, another state, with opposed spins and no net moment, has a gap that is 0.42 eV wider.", "Without a U, the gap in r²SCAN of a compound with moments on an open d shell can be several times too narrow."]}, "run_times": {"this_property": ["Drawing of randomly displaced supercells: 2 s on 4 vCPUs (AMD EPYC).", "r²SCAN single point, 104 runs (spin-polarised): from 12 s (42 atoms, 2×2×2 k-mesh) to 3.4 min (70 atoms, 18 k-points) on 16 vCPUs, summing to 73 min.", "PBEsol+U single point, 12 runs (14 atoms, spin-polarised): from 6 s (25 k-points, light settings) to 22 s (36 k-points) on 4 vCPUs, summing to 2.8 min.", "PBEsol+U single point (14 atoms, 360 k-points, spin-polarised): 44 s on 16 vCPUs (Intel Xeon).", "PBEsol+U search for the lowest filling of the orbitals, 2 runs (14 atoms, 10 k-points, spin-polarised, light settings): 7 to 9 s each on 4 vCPUs (AMD EPYC).", "PBEsol+U relaxation, 2 runs (14 atoms, spin-polarised): 13 s (80 k-points, 5 steps) and 13 s (144 k-points, 2 steps) on 16 vCPUs (AMD EPYC).", "PBEsol+U single point with band energies, 4 runs (14 atoms, 360 k-points, spin-polarised): from 17 s (bands at 15 k-points) to 65 s (bands at 225 k-points) on 16 vCPUs, summing to 2.0 min.", "phono3py and FourPhonon, phonon Boltzmann transport with three-phonon scattering and randomly sampled four-phonon processes, after a fit of force constants to given forces (14 atoms, 630 three-phonon q-points): 7.2 min on 16 vCPUs (AMD EPYC).", "Together these used 22 vCPU-hours."]}}